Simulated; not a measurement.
{"formula": "Li2MoO3(TeO3)", "space_group": "P2_1/c", "property": "relaxed structure and ground state", "method": {"name": "revPBE", "program": "dft", "in_general": "The crystal is relaxed with density functional theory in a plane-wave PAW code, using revPBE, a GGA functional, with spin. DFT starts from a learned potential's guess (PET-MAD or PET-OMat) where that lies near the starting structure, and from the starting structure too where the guess goes far. A few collinear magnetic orders are tried wherever a moment survives, and the relaxation keeps the starting symmetry unless such an order lowers it. All this is at 0 K, for perfectly ordered crystals, without zero-point energy, spin–orbit coupling, a Hubbard U or long-range dispersion forces."}, "values": {"volume_Å3_per_atom": 13.38, "density_g_per_cm3": 4.14, "formation_energy_eV_per_atom": -1.68, "band_gap_eV": 3.06, "least_direct_gap_eV": 3.11, "magnetic_order": "none"}, "structure": {"cell": {"a": 5.479, "b": 13.652, "c": 8.647, "beta": 124.15}, "sites": [["Li", "4e", 0.0313, 0.0618, 0.2397], ["Li", "4e", 0.2696, 0.14, 0.0228], ["Mo", "4e", 0.4756, 0.0918, 0.7533], ["Te", "4e", 0.1784, 0.7154, 0.9273], ["O", "4e", 0.1792, 0.0593, 0.7741], ["O", "4e", 0.1984, 0.692, 0.7078], ["O", "4e", 0.2219, 0.2518, 0.6952], ["O", "4e", 0.3051, 0.015, 0.168], ["O", "4e", 0.3081, 0.0914, 0.5114], ["O", "4e", 0.3252, 0.6527, 0.4577]], "relaxed_in": "revPBE", "starting_structure": "a measured one from the Crystallography Open Database", "before_relaxation": {"space_group": "P2_1/c", "cell": {"a": 5.383, "b": 13.003, "c": 8.454, "beta": 124.62}, "sites": [["Li", "4e", 0.0323, 0.07, 0.2329], ["Li", "4e", 0.2581, 0.1476, 0.0164], ["Mo", "4e", 0.4702, 0.0897, 0.7528], ["Te", "4e", 0.1861, 0.7078, 0.9346], ["O", "4e", 0.1642, 0.0534, 0.7641], ["O", "4e", 0.1935, 0.6919, 0.7115], ["O", "4e", 0.2164, 0.2489, 0.6916], ["O", "4e", 0.3038, 0.0197, 0.1633], ["O", "4e", 0.3102, 0.0909, 0.5079], ["O", "4e", 0.3346, 0.6559, 0.4671]]}}, "measured": ["Measured at 293 K: a = 5.383 Å, b = 13.003 Å, c = 8.454 Å and β = 124.62° (Nguyen and Halasyamani, Inorganic Chemistry, 2012; COD 4330275). The relaxed volume is 9.9% larger. In the measured cell, the relaxed fractional coordinates put every atom within 0.13 Å of its measured place."], "notes_on_the_results": {"notes": ["Relaxed Li₂MoO₃(TeO₃): space group P2_1/c, 40 atoms in the primitive cell, 13.38 Å³ per atom, 4.14 g/cm³", "Neighbours: Li1 has 4 O at 1.98 to 2.13 Å [LiO₄, with angles of 101 to 125°]. Li2 has 5 O at 2.06 to 2.31 Å. Mo has 6 O (3 at 1.75 to 1.79 and 3 at 2.12 to 2.48 Å) [MoO₆ octahedron, uneven bonds, angles 75 to 104°]. Te has 3 O (1 at 1.89, 1 at 1.93 and 1 at 1.99 Å) [TeO₃ trigonal pyramid]. O1 and O4 have 1 Mo at 1.76 to 1.79 Å and 2 Li at 1.98 to 2.21 Å. O2 has 1 Te at 1.99 Å, 1 Mo at 2.12 Å and 1 Li at 2.31 Å. O3 has 1 Te at 1.89 Å, 1 Li at 2.22 Å and 1 Mo at 2.48 Å. O5 has 1 Mo at 1.75 Å and 1 Li at 2.00 Å. O6 has 1 Te at 1.93 Å, 2 Li at 2.13 and 2.14 Å and 1 Mo at 2.25 Å. The shortest Li–Li distance is 3.02 Å and Li–Mo 3.18 Å.", "Formation energy: −1.680 eV per atom, from bcc Li (space group Im-3m), bcc Mo (space group Im-3m), trigonal Te (space group P3_121) and O₂ molecules.", "Magnetism: no moments survive from a start with parallel spins.", "Band gap (revPBE): 3.06 eV, indirect, from Γ to a point near k = (0.08, 0, −0.52). The least direct gap is 3.11 eV, at Γ. Here k is in the reciprocal axes of the conventional cell."]}, "run_times": {"this_calculation": ["The learned potential PET-MAD, first guess at the structure, which DFT may not use (40 atoms): 56 s on 4 vCPUs (AMD EPYC).", "revPBE single point (40 atoms, 20 k-points, spin-polarised): 69 s on 4 vCPUs (Intel Xeon).", "revPBE single point (40 atoms, 80 k-points): 11 s on 16 vCPUs (AMD EPYC).", "revPBE relaxation (40 atoms, 20 k-points, 12 steps): 16 s on 16 vCPUs (AMD EPYC).", "revPBE single point with band energies, 3 runs (40 atoms, 20 k-points): from 8 s (bands at 15 k-points) to 16 s (bands at 10 k-points) on 16 vCPUs, summing to 37 s.", "Together these used 25 vCPU-minutes."]}}